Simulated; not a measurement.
{"formula": "Zr2InN", "space_group": "Cmcm", "property": "orbital make-up of the electronic states", "method": {"name": "r²SCAN, with Löwdin's projections of the states", "program": "our DFT code", "known_error": "In our tests on 61 crystals, our DFT code and VASP agreed within 0.05 eV on a centre and 1 point on a share nine times in ten, but another choice of orbitals often changes a share by 10 to 60% of itself, and typically moves a centre by 0.1 eV, or by 0.3 for an early metal's d and 0.7 for a metal's p."}, "notes": ["Our DFT code projects the states on free atoms' orbitals, made orthogonal by Löwdin's method, and our own script averages over energy, so counts and shares are approximate.", "A shell's centre is the mean energy of the middle 80% of its filled states, over all its element's atoms, and its marks are the means around their 10% and 90% points. Its count includes its share of the bonds, so a formally empty shell has one too.", "What a shell has below the lowest energy that is counted, as in the 2s bands of N, O and F, is left out, so its count can be short.", "Energies are from the Fermi level, and states are counted down to −12 eV, or −17 for In 5s. A shell may have gaps between its marks, so its centre is a mean and needn't be a level. Weight in a distant band can pull a mark far out, and the centre too.", "Densities of states are of both spins, and are converged to about 5%, except beside narrow peaks and in dips. Those at the Fermi level are averaged over about 0.1 eV, so beside a steep edge they take in its tail.", "The rest of the states lies in shells that aren't named, such as most elements' outer s, or in no orbital, as between the atoms. Most metals' empty p shells aren't projected on, so their neighbours' counts and shares take in part of that weight.", "These states are calculated without spin–orbit coupling, which would split In 5p."], "caution": "The crystal's structure or ground state is in some doubt; see the notes after the results.", "values": {"filled_shells": {"Zr 4d": {"electrons_per_atom": 2.8, "centre_eV": -2.73, "lower_mark_eV": -5.9, "upper_mark_eV": -0.4}, "In 5s": {"electrons_per_atom": 1.0, "centre_eV": -6.55, "lower_mark_eV": -8.9, "upper_mark_eV": -3.4}, "In 5p": {"electrons_per_atom": 2.2, "centre_eV": -3.19, "lower_mark_eV": -7.0, "upper_mark_eV": -1.1}, "N 2p": {"electrons_per_atom": 4.0, "centre_eV": -5.26, "lower_mark_eV": -6.3, "upper_mark_eV": -4.1}}, "states_at_the_fermi_level_per_eV_per_atom": 0.56, "mean_states_per_eV_per_atom_in_ranges_from_the_fermi_level": {"−1.5 to 0 eV": 0.45, "−0.3 to 0 eV": 0.55, "0 to 0.3 eV": 0.5, "0 to 1.5 eV": 0.54}, "shares_at_the_fermi_level_percent": {"Zr 4d": 76, "In 5p": 10, "N 2p": 5, "In 5s": 2, "the rest": 7}, "states_at_the_fermi_level_per_eV_per_atom_of_its_element": {"Zr 4d": 0.84, "In 5s": 0.042, "In 5p": 0.23, "N 2p": 0.12}}, "structure": {"cell": {"a": 3.26, "b": 18.233, "c": 4.639}, "sites": [["Zr", "4c", 0, 0.1165, 0.25], ["Zr", "4c", 0, 0.2877, 0.25], ["In", "4c", 0, 0.4537, 0.25], ["N", "4c", 0, 0.7032, 0.25]], "relaxed_in": "r²SCAN", "starting_structure": "a calculated one from the Alexandria database"}, "ground_state": {"method": "r²SCAN", "program": "our DFT code", "energy_above_hull_meV_per_atom": 79, "magnetic_order": "none"}, "notes_on_the_results": {"notes": ["Within 1.5 eV of the Fermi level the density of states, per eV and atom and averaged over about 0.1 eV, is highest (0.71) at +0.60 eV. It stays above half of that from −0.38 to +0.83 eV. Within 1.5 eV of the Fermi level it is lowest (0.29) at +0.90 eV.", "The remaining notes are on the crystal's structure and ground state.", "The crystal lies 79 meV per atom above another structure of this formula, one from the Materials Project in space group P6_3/mmc."]}, "run_times": {"this_property": ["Our DFT code, r²SCAN single point with density of states (8 atoms, 968 k-points, 5,600-point k-mesh for the density of states): 37 s on 16 vCPUs (AMD EPYC)."]}}